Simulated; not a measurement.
{"formula": "CsCdBr3", "space_group": "P6_3/mmc", "property": "lattice thermal conductivity", "of": {"temperature_K": 300}, "method": {"name": "the phonons' Boltzmann equation with three-phonon, four-phonon and isotope scattering, and wave-like tunnelling between branches, on forces from r²SCAN+rVV10", "program": "The DFT code, phono3py 4.13 and FourPhonon 1.3, with our own scripts for the force constants", "known_error": "In our tests near 300 K, some in PBEsol, crystals that were too anharmonic for this method or had imaginary modes came out at 0.3 to 4 times the measured value."}, "notes": ["Wavevectors q are in the reciprocal axes of the conventional cell.", "The remaining notes are on the crystal's structure and ground state.", "The gap of a halide in r²SCAN+rVV10 is typically 25 to 35% too narrow, by our tests."], "caution": "Some of these results are doubtful; see the notes after them.", "values": {"conductivity_W_per_m_K": null}, "structure": {"cell": {"a": 7.637, "c": 6.656}, "sites": [["Cs", "2c", "1/3", "2/3", 0.25], ["Cd", "2a", 0, 0, 0], ["Br", "6h", 0.8321, 0.6642, 0.25]], "relaxed_in": "r²SCAN+rVV10", "starting_structure": "a measured one from the Crystallography Open Database"}, "ground_state": {"method": "r²SCAN+rVV10", "program": "dft", "energy_above_hull_meV_per_atom": 0, "magnetic_order": "none"}, "notes_on_the_results": {"notes": ["The conductivity isn't settled, since at 300 K the calculated widths of its phonons are on average 10.3% of their frequencies, and we trust this perturbation theory only up to 8%. The fitted force constants give no imaginary phonon.", "The solution itself came to 0.49 W/(m K), as a mean over directions. That and the figures below may be far off, and count as no values. In our tests, crystals that were too anharmonic mostly came out at 0.4 to 0.9 times their measured conductivities, but CuI at 4 times. The force constants were fitted to the forces in 68 randomly displaced supercells, with Born charges found by perturbation theory with r²SCAN.", "By direction, the solution came to 0.31 W/(m K) in the plane of a and b, and 0.84 along c.", "The heat capacity is 1.21 MJ/(m³ K). In displacements as large as classical thermal motion's, the cubic forces are 29% of the harmonic ones. The strongest bonds set that figure, which says little of a loosely held atom. Over all the modes, most of which carry little heat, the phonons' widths are on average 10.3% of their frequencies. Four-phonon collisions make 25% of the scattering of those that carry the heat.", "Half of the heat is carried by phonons below 33 cm⁻¹, and nine tenths below 127, in a spectrum that reaches 187. Half is carried by free paths of over 3.3 nm, in modes that hold 2.9% of the heat capacity. Half is carried by phonons that are faster than 1.5 km/s, and half by those that live longer than 2.0 ps. These medians follow whichever modes still carry the heat, so more scattering can raise them. Those figures are of the mean over directions. In the worst one, half of the heat is carried by modes that hold 0.46% of the heat capacity, and the carriers' velocities have a median component that way of 1.1 km/s, and their lifetimes a median of 3.8 ps. In the best, those are 2.4%, 1.7 km/s and 1.5 ps.", "By frequency, in steps of 20 cm⁻¹ from zero, the shares of the heat are 33, 20, 18, 8, 6, 3 and 9%, with 4% above 140. By branch, counted from the lowest at each wavevector, the first 6 carry 18, 16, 16, 1, 4 and 2%, and the other 24 together 42%.", "These are the 8 modes with the largest shares of the heat on this mesh of 891 wavevectors, each with its number of equivalent wavevectors, its frequency, speed and lifetime, and their joint share: branch 3 at q = (1/9, 0, 0), ×6, 15 cm⁻¹, 2.6 km/s, 17 ps, 4.9%; branch 2 at q = (1/9, 0, 1/11), ×12, 12 cm⁻¹, 1.8 km/s, 15 ps, 3.8%; branch 3 at q = (1/9, 0, 1/11), ×12, 16 cm⁻¹, 2.2 km/s, 8.3 ps, 2.8%; branch 2 at q = (1/9, 0, 0), ×6, 8 cm⁻¹, 1.4 km/s, 26 ps, 2.2%; branch 1 at q = (1/9, 1/9, 1/11), ×12, 13 cm⁻¹, 2.4 km/s, 6.0 ps, 2.0%; branch 3 at q = (0, 0, 1/11), ×2, 13 cm⁻¹, 2.7 km/s, 21 ps, 1.9%; branch 1 at q = (2/9, 1/9, 1/11), ×24, 14 cm⁻¹, 2.4 km/s, 2.9 ps, 1.7%; branch 25 at q = (1/9, 0, 1/11), ×12, 127 cm⁻¹, 5.0 km/s, 1.1 ps, 1.3%. The modes nearest Γ also stand for the longer waves that the mesh misses, so their shares, and those of the lowest frequencies, depend on the mesh. The four-phonon rates are sampled at random, so the lifetime and share of a mode that is scattered mostly that way can be far off.", "It would be 32% higher without four-phonon scattering, the same with one isotope of each element, and 1% lower by relaxation times, which treat every collision as resisting the flow. Tunnelling between modes gives 25% of it, or 0.12 W/(m K), which is left out of the shares of the heat above. Our own correction for the longest sound waves, which phono3py's mesh samples poorly, gives 6% of the conductivity. In grains of 100 nm, whose walls scatter every phonon, it is 0.46 W/(m K), or 94% as much. That includes 0.12 W/(m K) of tunnelling, which was calculated again with the walls' scattering added to the modes' widths. Of the heat in those grains, tunnelling aside, half is carried below 40 cm⁻¹ and nine tenths below 127, and the lowest three branches carry 46%. With tunnelling, the conductivity within such a grain is 0.28 W/(m K) along a, 0.28 along b and 0.80 along c. Tunnelling isn't calculated again for the mean values without four-phonon scattering and with one isotope of each element, but is held at 0.12 W/(m K).", "By the fitted force constants, the lowest optical mode at Γ is 34 cm⁻¹, moving the atoms mostly along c, with 100% of its kinetic energy on Cs; and the lowest mode of the waves that double the cell, at M, is 9 cm⁻¹, moving the atoms mostly along c, with 67% of its kinetic energy on Br and 30% on Cd. Under 40 cm⁻¹ the fit can be off by tens of cm⁻¹, and can hide a weak instability. A mode can be low because its atoms are heavy, so these shares needn't show which atom is held most loosely.", "At 300 K its phonons are strongly damped. Heat then also shifts their frequencies, which is left out, and can change the value by a third or more.", "In its harmonic spectrum, by frozen waves, a mode at Γ or on the zone's boundary is too soft, beside the calculation's noise, to be sure of its frequency or that it's real.", "The remaining notes are on the crystal's structure and ground state.", "The crystal's relaxation began in space group P6_3mc with 10 atoms in the primitive cell, and ended within 0.03 Å of the higher symmetry of space group P6_3/mmc."]}, "run_times": {"this_property": ["Drawing of randomly displaced supercells: 1 s on 4 vCPUs (Intel Xeon).", "r²SCAN+rVV10 single point, 56 runs: from 6 s (50 atoms, 2 k-points) to 17 s (50 atoms, 2×2×2 k-mesh) on 16 vCPUs (AMD EPYC), summing to 8.5 min.", "r²SCAN+rVV10 single point, 16 runs: from 12 s (30 atoms, 2 k-points) to 16 s (30 atoms, 4 k-points) on 4 vCPUs (AMD EPYC), summing to 3.8 min.", "r²SCAN DFPT permittivity and Born charges with their ground state (10 atoms, 36 k-points, further k-points of its own for the field's response): 31 s on 4 vCPUs (AMD EPYC).", "phono3py and FourPhonon, phonon Boltzmann transport with three-phonon scattering and randomly sampled four-phonon processes, after a fit of force constants to given forces (10 atoms, 891 three-phonon q-points): 3.2 min on 16 vCPUs (AMD EPYC).", "Together these used 3.4 vCPU-hours."]}}